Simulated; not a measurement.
{"step": "HCOOH* → CHOH* + O*", "covered_by": "F*, 14 in the cell, or 12.8 a nm²", "face": "Ir(211)", "about": "Part of a network of reactions for the thermal atomic layer deposition of Ir on itself. The slab was cut from the crystal at rev-vdW-DF2's lattice (a = 3.859 Å), and is 8.5 Å thick, with its lowest 50% of atoms held. It has (111) terraces three atoms wide, between (100) steps. In rev-vdW-DF2's tests of this slab with Cl, CO and an adatom, a finer k-mesh than the energies' moved an energy of adsorption by up to 0.008 eV (0.4%), a wider cell (where the site was the same) by 0.009 eV (0.5%), and more held layers by 0.02 eV (1.2%), where the percentages are of those energies' mean size.", "method": "Plane-wave PAW DFT in our DFT code. rev-vdW-DF2 made the structures and vibrations, from starts that learned potentials proposed, and r²SCAN+rVV10, optB88-vdW and RPBE are single points on those structures. optB88-vdW is close kin to rev-vdW-DF2, so their agreement shows little. RPBE has no dispersion, so it binds large fragments too weakly, to the slab and to each other. A star marks what is adsorbed. Energies are electronic, with no zero-point energy unless they say so. PET-MAD ran with D3 dispersion. The slab is Ir72, with its lowest 36 atoms held, in a cell of 1.09 nm² by 25 Å, with a dipole correction. Its k-mesh is 2×2 shifted for structures and 3×3 shifted for energies, which are extrapolated from a Gaussian smearing of 0.2 eV. Each energy had a search for lower electronic states. rev-vdW-DF2's also tested for a magnet, and the other methods have spin only where it found one. In a bond or a structure the slab's atoms are marked (s) and the layer's (l), and z is from the slab's highest atom under the layer alone. Atoms count as bonded within 1.22 times the sum of their covalent radii plus 0.1 Å, and hollows of different stacking aren't told apart. Wavenumbers are with the slab held still, so by the reduced mass the stretch of a bond to one of its atoms is too low, by up to about half where that atom is much the lighter. The layer is held still too, so the stretch of a heavy atom's bond to one of its light atoms can be several times too low. The layer's copies are spectators, and whatever the equation names is added to them. Every structure has that same count, which stay whole on the slab but are arranged anew, and its energy is taken against the layer alone, as its own search arranged it, which needn't be the lowest way. What is added can squeeze the spectators into the rest of a small cell, which can cost more than on a wide face at this coverage. Only a metal atom that is added, bare or in a complex, may bond to spectators, and not if one of its ligands is their like. Any other bond to one counts as another species, and so as another step. Whether such a layer would form, or last at a process's temperature, isn't tested here. Each reactant and product is at its lowest found, in a cell of its own with the whole layer.", "the_layer_alone_in_rev-vdW-DF2": {"copies_by_their_bonds": {"F to 2 Ir": 8, "F to 1 Ir": 6}}, "search": "The learned potential PET-MAD began 18 scans and 40 guesses with the bonds half made, tried tops in 112 further arrangements of the spectators, and refined the lowest. DFT tried 2 of its lowest paths, and a lower one may exist. Moves between sites, of the spectators too, are taken to be faster than the step.", "known_errors": ["Against 15 barriers of small molecules on Ru, Rh, Ir and NiAl, derived from measurements (three are those of functionals that match molecular beams, one of them RPBE), the mean absolute error was 0.41 eV (46% of the mean size) in rev-vdW-DF2, 0.50 (55%) in r²SCAN+rVV10, 0.35 (39%) in optB88-vdW and 0.16 (18%) in RPBE. On average rev-vdW-DF2 put the 7 from the gas 0.56 eV (77%) too low, the 5 splittings on the surface 0.29 eV (31%) too low and the 3 recombinations 0.28 eV (22%) too high. In rev-vdW-DF2, 29 differences between them of over 0.2 eV (0.87 on average) were 58% off, and 86% had the right sign. So rev-vdW-DF2 missed our pass mark (0.2 eV and 25%, with differences under 50% off and 85% right in sign). RPBE met it. Trends between faces are barely tested. No measured case had a halogen, a precursor or a large ligand, or was on Mo or a silicide.", "That check is of clean faces. Among spectators only two values were checked, water's binding among O on Ru and CO's barrier to burning among O on Rh (with 0.44 of a layer, against the measured 0.5), and the mean absolute error was 0.18 eV (20% of the mean size) in rev-vdW-DF2, 0.33 (37%) in r²SCAN+rVV10, 0.18 (21%) in optB88-vdW and 0.27 (30%) in RPBE. These are too few for a pass.", "A lower arrangement may exist. A fragment that is no step's reactant has seldom had such a start.", "Of 161 random states and tops on covered faces, a search twice as long from another seed found one lower by over 0.1 eV for 29 (18%), by 1.12 eV at most, and only a higher one for 25. It found one for 1 of the 2 that had none.", "In 14 random cases with no spin in the narrower cells, VASP's r²SCAN+rVV10 gave the saddles' heights over their two ends within 0.008 eV of this program's on average (1.0% of their mean size), and 0.04 eV at worst."], "outcome": "The top is a saddle that was converged on DFT's forces, with a negative curvature along its mode. DFT relaxations from its two sides gave the structures before and after it. Those could stop at 0.05 eV/Å, so either may be a shelf and no true minimum.", "top_above_the_reactants_eV": {"covered": {"rev-vdW-DF2": 2.41, "r²SCAN+rVV10": 2.28, "optB88-vdW": 2.44, "RPBE": 2.88, "range": "0.60 eV, 24% of their mean size (0.16 eV without RPBE)"}, "clean": {"rev-vdW-DF2": 0.64, "r²SCAN+rVV10": 0.68, "optB88-vdW": 0.65, "RPBE": 0.87}}, "top_above_the_free_molecule_eV": {"covered": {"rev-vdW-DF2": 1.26, "r²SCAN+rVV10": 0.92, "optB88-vdW": 1.26, "RPBE": 2.66, "range": "1.74 eV, 114% of their mean size (0.34 eV without RPBE)", "signs": "agree"}, "clean": {"rev-vdW-DF2": -0.47, "r²SCAN+rVV10": -0.67, "optB88-vdW": -0.47, "RPBE": 0.4}}, "top_above_the_products_eV": {"covered": {"rev-vdW-DF2": 1.84, "r²SCAN+rVV10": 1.41, "optB88-vdW": 1.84, "RPBE": 2.21, "range": "0.80 eV, 44% of their mean size (0.43 eV without RPBE)"}, "clean": {"rev-vdW-DF2": 1.24, "r²SCAN+rVV10": 1.34, "optB88-vdW": 1.22, "RPBE": 1.36}}, "reaction_energy_eV": {"covered": {"rev-vdW-DF2": 0.57, "r²SCAN+rVV10": 0.87, "optB88-vdW": 0.61, "RPBE": 0.68, "range": "0.30 eV, 44% of their mean size (0.30 eV without RPBE)", "signs": "agree"}, "clean": {"rev-vdW-DF2": -0.6, "r²SCAN+rVV10": -0.67, "optB88-vdW": -0.57, "RPBE": -0.49}}, "rise_of_the_top_from_the_clean_face_eV": {"rev-vdW-DF2": 1.73, "r²SCAN+rVV10": 1.59, "optB88-vdW": 1.73, "RPBE": 2.26, "range": "0.67 eV, 37% of their mean size (0.14 eV without RPBE)", "signs": "agree"}, "rates": {"about": "By transition-state theory, at kT/h over the highest in free energy of the top and the two sides, with no tunnelling, diffusion or count of equivalent paths. Where two fragments meet, a constant is per site, and is to be multiplied by both coverages. The adsorbate's atoms vibrate harmonically on a rigid slab, with imaginary modes and those under 50 cm⁻¹ raised to that, which understates the entropy of what is loosely bound. They leave out the layer's own vibrations and the entropy of its arrangements.", "°C": [200, 300, 400], "forward": {"rev-vdW-DF2_zero_point_change_to_the_top_eV": -0.04, "rev-vdW-DF2_prefactor_over_the_top_at_300_°C_per_s": "1.1e+12", "log10_rate_constant_per_s": {"rev-vdW-DF2": [-13.2, -8.8, -5.6], "r²SCAN+rVV10": [-11.9, -7.7, -4.7], "optB88-vdW": [-13.6, -9.1, -5.9], "RPBE": [-18.3, -12.9, -9.2], "range": [6.4, 5.2, 4.5], "range_without_RPBE": [1.7, 1.4, 1.2]}}, "backward": {"rev-vdW-DF2_zero_point_change_to_the_top_eV": 0.03, "rev-vdW-DF2_prefactor_over_the_top_at_300_°C_per_s": "3.1e+12", "log10_rate_constant_per_s": {"rev-vdW-DF2": [-7.5, -4.0, -1.5], "r²SCAN+rVV10": [-2.9, -0.2, 1.7], "optB88-vdW": [-7.5, -4.0, -1.5], "RPBE": [-11.4, -7.2, -4.3], "range": [8.5, 7.0, 6.0], "range_without_RPBE": [4.6, 3.8, 3.2]}}, "from_the_gas": {"about": "Of an ideal gas that is trapped at every collision, and then either leaves or takes this step, on 15 sites a nm². It assumes a free way to where the path begins, which may be a ready hole in the layer, so the real chance may be orders of magnitude lower.", "collisions_per_site_and_s_at_10_Pa": [12000.0, 11000.0, 10000.0], "log10_chance_per_collision_if_the_way_in_is_free": {"rev-vdW-DF2": [-18.8, -16.4, -14.6], "r²SCAN+rVV10": [-15.3, -13.4, -12.1], "optB88-vdW": [-18.9, -16.4, -14.6], "RPBE": [-33.8, -28.7, -25.1], "range": [18.5, 15.3, 13.0], "range_without_RPBE": [3.6, 3.0, 2.5]}}}, "in_rev-vdW-DF2": {"apart": {"HCOOH*": "O to 1 Ir", "CHOH*": "C to 1 Ir", "O*": "O to 2 Ir"}, "along_the_path": {"before": {"eV_against_the_top_on_the_structures_mesh": -2.08, "parting_O1–C2_Å": 1.25, "bonded": "O to 1 Ir"}, "top": {"eV_against_the_top_on_the_structures_mesh": 0.0, "parting_O1–C2_Å": 2.03, "bonded": "O to 2 Ir; C to 1 Ir"}, "after": {"eV_against_the_top_on_the_structures_mesh": -0.02, "parting_O1–C2_Å": 2.28, "bonded": "O to 2 Ir; C to 1 Ir"}}, "at_the_top": {"bonds_to_the_slab_Å": {"O1–Ir(s)": [1.9, 2.04], "C2–Ir(s)": [2.02]}, "own_bonds_Å": {"C2–H3": 1.1, "C2–O4": 1.28, "O4–H5": 0.99}, "bader_charge_e": -0.17, "bader_charges_e": {"O1": -0.69, "C2": 0.69, "H3": 0.26, "O4": -1.05, "H5": 0.62}, "work_function_eV": {"the_layer_alone": 7.7, "with_it": 6.95}, "wavenumbers_cm-1": "112i 154 173 255 328 446 499 552 610 955 1190 1353 1421 2902 3507", "to_the_nearest_spectators_Å": ["H3–F(l) 1.62", "O4–F(l) 2.46", "C2–F(l) 2.68"], "structure_Å": "O1 0.00 0.00 1.34; C2 -0.15 2.02 1.32; H3 0.93 2.17 1.16; O4 -0.66 2.49 2.39; H5 0.01 3.01 2.90; Ir(s) -1.28 0.93 0.06; Ir(s) 0.99 -0.90 -0.01; F(l) 2.38 2.87 1.06; F(l) -2.65 1.27 1.62; F(l) 0.23 4.66 1.04"}}, "doubts": ["Some of these results are doubtful; see the notes after them."], "notes_on_the_results": {"doubts": ["In rev-vdW-DF2 the minimum just after the top is shallow, and lies about 1.82 eV above the products' own states. The way on from there wasn't followed, so the barrier may be too low."]}, "run_times": ["a search for a fragment's layers with the learned potential PET-MAD (98 atoms): 3,313 s on 16 vCPUs (AMD EPYC).", "anneals by molecular dynamics, and relaxations with a learned potential, and not DFT (86 atoms): 99 s on one shared H100.", "relaxations with a learned potential, and not DFT (86 atoms): 2 s on one shared H100.", "rev-vdW-DF2 relaxation of a slab in our DFT code, 5 runs (86 atoms): 66 to 122 s each on 16 vCPUs (AMD EPYC, Intel Xeon).", "rev-vdW-DF2 single point on a slab in our DFT code, with a search for lower electronic states, 3 runs (86 to 91 atoms): 36 to 1,364 s each on 16 vCPUs (AMD EPYC, Intel Xeon).", "a search for a fragment's poses with the learned potential PET-MAD (77 atoms): 428 s on 16 vCPUs (AMD EPYC).", "a search for a step's saddles with the learned potential PET-MAD, 2 runs (77 to 91 atoms): 463 to 1,617 s each on 16 vCPUs (AMD EPYC).", "a search for a fragment's poses among spectators with the learned potential PET-MAD (91 atoms): 489 s on 16 vCPUs (AMD EPYC).", "rev-vdW-DF2 search for a saddle and its ends in our DFT code, with the learned potential PET-MAD choosing the steps (91 atoms): 1,957 s on 16 vCPUs (Intel Xeon).", "r²SCAN+rVV10 single point on a slab in our DFT code, with a search for lower electronic states, 2 runs (86 to 91 atoms): 187 to 239 s each on 16 vCPUs (AMD EPYC).", "optB88-vdW single point on a slab in our DFT code, with a search for lower electronic states, 2 runs (86 to 91 atoms): 60 to 61 s each on 16 vCPUs (AMD EPYC).", "RPBE single point on a slab in our DFT code, with a search for lower electronic states, 2 runs (86 to 91 atoms): 53 to 197 s each on 16 vCPUs (AMD EPYC, Intel Xeon).", "rev-vdW-DF2 force constants of an adsorbate by finite differences in our DFT code (91 atoms): 759 s on 16 vCPUs (Intel Xeon)."]}